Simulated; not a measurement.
{"formula": "RbCoTc2O8", "space_group": "P-3", "property": "relaxed structure and formation energy", "method": {"name": "r²SCAN+U (U = 2.3 eV on Co)", "program": "dft", "known_error": "On oxides and halides with a U in our tests, it missed measured formation enthalpies by 0.03 eV per atom and volumes by 1% on average. Its competing phases and elements may have used any of our builds. Put on one zero, their energies agreed within 0.13 meV per atom in nine of ten, but about one magnetic run in fifty ended in another state."}, "notes": ["DFT took every step of the relaxation. No distortion of lower symmetry was looked for, except any that an order of spins or orbitals brings, so the crystal may be unstable against one.", "The hull is built from a list of measured and predicted phases of these elements, in the same method. Most of those were relaxed by a learned potential and then loosely by DFT, which in a few left the potential's cell as it was.", "The energies of the metals with a U, and of O₂, F₂ and Cl₂, each have a shift that is fitted to measured formation enthalpies.", "The density takes Tc's mass number as 98.", "The states at the Fermi level are averaged over about 0.1 eV.", "A label such as O1 counts that element's sites, in the structure's order.", "The formation energy is relative to bcc Rb, Co's fitted energy, hcp Tc and O₂'s fitted energy.", "Our list of phases has no other structure of this formula, so none was compared.", "Technetium has no stable isotope, so this crystal is radioactive.", "r²SCAN+U can choose the wrong magnetic order, or give one to a crystal that really has none."], "caution": "Some of these results are doubtful; see the notes after them.", "values": {"formation_energy_eV_per_atom": -1.681, "energy_above_hull_meV_per_atom": 64, "band_gap_eV": 0.0, "states_at_fermi_level_per_eV_per_atom": 0.41, "unenhanced_sommerfeld_coefficient_mJ_per_K2_per_mol_of_atoms": 0.96, "density_g_per_cm3": 3.96, "volume_Å3_per_atom": 16.37, "magnetic_order": "ferromagnetic", "kind_of_order_is_decided_in_this_method": true, "net_moment_μB_per_formula_unit": 2.0, "dimensions_of_bonding": 3, "is_polar": false, "nearest_neighbours_Å": {"Tc–O": 1.72, "Co–O": 2.05, "Rb–O": 3.15}, "neighbours": {"Rb": "12 O at 3.15 Å [distorted RbO₁₂ cuboctahedron]", "Co": "6 O at 2.05 Å [CoO₆ octahedron]", "Tc": "4 O (1 at 1.72 and 3 at 1.74 Å) [TcO₄ tetrahedron]", "O1": "1 Tc at 1.72 Å and 3 Rb at 3.15 Å", "O2": "1 Tc at 1.74 Å, 1 Co at 2.05 Å (Tc–O–Co 141°) and 1 Rb at 3.15 Å"}, "shortest_distances_of_other_pairs_Å": {"Co–Tc": 3.57, "Rb–Tc": 3.79, "Rb–Co": 3.9}, "lowest_mixture_of_other_formulas": [{"formula": "RbTcO4", "space_group": "I4_1/a", "share_of_atoms": 0.5, "formation_energy_eV_per_atom": -1.946, "structure_is_from": "the Materials Project"}, {"formula": "CoTc2O8", "space_group": "P-3m1", "share_of_atoms": 0.229, "formation_energy_eV_per_atom": -1.573, "structure_is_by_analogy": true}, {"formula": "Co3O4", "space_group": "Fd-3m", "share_of_atoms": 0.146, "formation_energy_eV_per_atom": -1.309, "structure_is_from": "the Materials Project"}, {"formula": "TcO2", "space_group": "P2_1/c", "share_of_atoms": 0.125, "formation_energy_eV_per_atom": -1.766, "structure_is_from": "the Materials Project"}], "energy_above_that_mixture_meV_per_atom": 64}, "structure": {"cell": {"a": 5.397, "c": 7.791}, "sites": [["Rb", "1a", 0, 0, 0], ["Co", "1b", 0, 0, 0.5], ["Tc", "2d", "1/3", "2/3", 0.2764], ["O", "2d", "1/3", "2/3", 0.0555], ["O", "6g", 0.0626, 0.3323, 0.345]], "relaxed_in": "r²SCAN+U (U = 2.3 eV on Co)", "before_relaxation": {"source": "a calculated one from the Alexandria database", "space_group": "P-3", "cell": {"a": 5.535, "c": 8.079}, "sites": [["Rb", "1a", 0, 0, 0], ["Co", "1b", 0, 0, 0.5], ["Tc", "2d", "1/3", "2/3", 0.2814], ["O", "2d", "1/3", "2/3", 0.0648], ["O", "6g", 0.0781, 0.3307, 0.3487]]}}, "notes_on_the_results": {"notes": ["Through its 6 O, Co shares corners with 6 Tc. Through its 4 O, Tc shares corners with 3 Co. That count leaves out Rb.", "Started from a learned potential's guess instead, DFT relaxes the crystal into another form, which isn't clearly lower.", "The Co ions lie on a symmetry axis and, by a rough count from the net moment, may have their d level partly filled. Uniform strains that split it led to no clearly lower state, but no run started from a Jahn–Teller distortion that alternates from ion to ion. So r²SCAN+U could have missed a gap that needs such a distortion, or an order of the orbitals or charges.", "Occupations of the d shells' natural orbitals, out of 1 for each spin, with U = 2.3 eV on Co: Co, majority 0.99 × 3, 0.97 × 2 and minority 0.97 × 2, 0.16, 0.12 × 2.", "The electrons with a U may settle in several states, and this is the lowest that a search found in this cell.", "Its Fermi level lies about 0.3 eV above a gap of about 1.8 eV, with 1 electron between them for every 12 atoms.", "The crystal comes out as a metal with its U, which suits insulators: a U favours moments, and an order of charges or orbitals that would open a gap can be missed."]}, "run_times": {"relaxation_and_ground_state": ["The learned potential PET-OMat, first guess at the structure, which DFT may not use (12 atoms): 8 s on 4 vCPUs (AMD EPYC).", "r²SCAN+U single point, 15 runs (12 atoms): from 4 s (100 k-points, light settings) to 15 s (144 k-points, spin-polarised, light settings) on 4 vCPUs, summing to 2.7 min.", "r²SCAN+U single point, 18 runs (spin-polarised): from 4 s (12 atoms, 81 k-points, light settings) to 91 s (48 atoms, 48 k-points, light settings) on 16 vCPUs, summing to 5.0 min.", "r²SCAN+U relaxation, 5 runs (12 atoms, spin-polarised): from 7 s (81 k-points, 6 steps) to 80 s (224 k-points, 8 steps) on 16 vCPUs, summing to 3.0 min.", "r²SCAN+U search for the lowest filling of the orbitals, 2 runs (12 atoms, 18 k-points, spin-polarised, light settings): 15 to 92 s each on 4 vCPUs (Intel Xeon).", "r²SCAN+U single point with band energies, 2 runs (12 atoms, 486 k-points, spin-polarised): 21 s (bands at 44 k-points) and 34 s (bands at 199 k-points) on 16 vCPUs (Intel Xeon).", "Together these used 2.7 vCPU-hours."]}}